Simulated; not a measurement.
{"material": "amorphous As₄₅Se₃₅S₂₀", "nominal_atomic_percent": {"As": 45.0, "S": 20.0, "Se": 35.0}, "how_its_cells_were_made": "A learned potential (a NEP) cooled 6 melts of about 100 atoms (starting temperature 1200 K) at 0.7 K/ps, under 0.3 GPa, and another, PET-MAD, annealed them. VASP, in r²SCAN+rVV10 without spin, then relaxed each glass's atoms and volume at 0 K. The melts were cooled under a load, which was chosen to bring six trial glasses near their measured densities. So fast a quench leaves more disorder than a real glass has, and the composition may really crystallise or unmix.", "cells": 6, "density": {"method": "The volume that VASP's r²SCAN+rVV10 gave after the learned potential's quench.", "known_error": "It was about 4% under the measured density in 32 chalcogenide glasses and films.", "g_per_cm3": 4.02}, "thermal_conductivity": {"method": "Calculated by the harmonic theory of Allen and Feldman, in r²SCAN+rVV10 without spin, by our plane-wave PAW DFT code. That relaxed each cell's atoms again at its volume, to 0.003 eV/Å, and found its force constants by perturbation theory, at 300 eV and Γ. They were interpolated to 4×4×4 wavevectors, with the long-ranged forces of the Born charges. A mode's diffusivity sums its couplings to the others by the heat flux, and we gave that sum's delta function a Gaussian's standard deviation of 0.44 to 0.47 meV, which is four spacings of the lower half of the modes. The modes have Bose–Einstein statistics, and the structure is frozen at every temperature. Anharmonicity, the long free paths of sound waves, any electrons' heat and a film's interfaces are left out.", "known_error": "It usually reads low, and it failed its check on changes. For about 35 chalcogenide glasses and films at room temperature, it gave a median of about 0.75 of the measured value, and 0.6 to 1.15 for eight in ten. Most bulk selenides read about 0.7, as did Ge₂Sb₂Te₅, the best-measured film, while one laboratory's films and two Te-rich glasses mostly read high. It followed the changes among bulk Ge–Ga–Se glasses, but among like tellurides it did worse than assuming none. Other temperatures are unchecked, and many such glasses soften or crystallise below 600 K.", "numerical_tests": "In tests on about ten chalcogenide cells, another k-point moved the value at 300 K by up to 4%, and the recommended 500 eV by about 1% at most. Leaving out the Born charges' forces lowered it by 2 to 6%. VASP's force constants, with our own sum, gave 7% more in one cell. Twice the atoms moved GeSe₂'s by −1 ± 3%.", "cautions": ["Some of these results are doubtful; see the notes after them."], "at_300_k_w_per_m_k": 0.152, "its_standard_error_over_the_cells": 0.004, "by_cell_at_300_k_w_per_m_k": {"1": 0.159, "2": 0.151, "3": 0.165, "4": 0.136, "5": 0.145, "6": 0.155}, "thermal_diffusivity_at_300_k_mm2_per_s": 0.11, "by_temperature_w_per_m_k": {"100 K": 0.136, "150 K": 0.145, "200 K": 0.149, "250 K": 0.151, "300 K": 0.152, "400 K": 0.153, "500 K": 0.154, "600 K": 0.154}, "notes_on_the_results": {"cautions": ["In cell 4, some interpolated modes away from Γ are imaginary, and are left out."]}}, "minimum_thermal_conductivity": {"method": "Cahill and Pohl's formula, for comparison, with the speeds of sound from Voigt's averages of VASP's r²SCAN+rVV10 elastic constants. For those a learned potential proposed how the ions follow a strain.", "known_error": "It reads high. For about 35 chalcogenides, the value at 300 K was a median 1.3 times the measured one, and 1.1 to 2.1 for eight in ten. Such cells' Young's moduli average about 14% under the measured ones, so the speeds are probably a little low.", "longitudinal_and_transverse_speeds_km_per_s": [2.31, 1.24], "at_300_k_w_per_m_k": 0.28, "at_high_temperature_w_per_m_k": 0.29}, "thermodynamics": {"method": "Our harmonic sums over the same r²SCAN+rVV10 modes of our DFT code, at constant volume.", "known_error": "They weren't checked against measurements. They leave out anharmonicity, expansion, the glass transition and the configurational entropy.", "heat_capacity_j_per_g_k": {"100 K": 0.239, "150 K": 0.292, "200 K": 0.319, "250 K": 0.335, "300 K": 0.344, "400 K": 0.354, "500 K": 0.359, "600 K": 0.362}, "vibrational_entropy_at_300_k_j_per_k_and_mole_of_atoms": 39.1, "zero_point_energy_mev_per_atom": 30.1}, "vibrations": {"method": "Our sums over the same harmonic r²SCAN+rVV10 modes and Allen–Feldman diffusivities of our DFT code, with the cells pooled. A participation ratio is 1 where all atoms share a mode's energy equally.", "known_error": "They weren't checked against measurements. In four cells of various glasses, VASP's wavenumbers agreed within about 5 cm⁻¹ (root mean square). So small a cell describes the lowest band poorly, and overstates a localised mode's participation ratio.", "columns": ["per cent of the modes", "their mean diffusivity in mm²/s", "per cent of the conductivity at 300 K", "their mean participation ratio at Γ", "per cent of the infrared intensity at Γ, by the Born charges of every cell"], "by_wavenumber_per_cm": {"0 to 50": [15.5, 0.304, 45.9, 0.45, 1.2], "50 to 100": [22.2, 0.16, 34.3, 0.43, 3.8], "100 to 150": [15.7, 0.072, 10.7, 0.31, 5.2], "150 to 200": [6.9, 0.021, 1.4, 0.1, 6.5], "200 to 250": [17.1, 0.031, 4.6, 0.15, 34.1], "250 to 300": [10.3, 0.019, 1.7, 0.12, 12.5], "300 to 350": [6.5, 0.021, 1.1, 0.05, 25.6], "350 to 400": [5.7, 0.009, 0.4, 0.04, 10.6], "400 to 450": [0.1, 0.001, 0.0, 0.02, 0.3]}}, "dielectric_response": {"method": "Perturbation theory in r²SCAN+rVV10 by our DFT code, on one shifted k-point, with the ions' part from the harmonic modes at Γ. One soft mode can dominate that part in a cell, so these are medians over every cell.", "known_error": "These weren't checked against measurements, and defect levels in a quenched cell's gap can inflate them. In 99 chalcogenide cells the electronic constant was a median 6% above that of a method in VASP, and the static one 9%.", "electronic_dielectric_constant": 7.91, "static_dielectric_constant": 11.4, "mean_born_charges_e": {"As": 1.52, "S": -1.42, "Se": -1.12}}, "run_times": ["r²SCAN+rVV10 relaxation, perturbation theory with a field and Allen–Feldman sums in our DFT code, 6 runs (98 to 102 atoms): 843 to 1,002 s each on 16 vCPUs (AMD EPYC)."]}